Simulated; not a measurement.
{"formula": "Ba2InSbSe5", "space_group": "Cmc2_1", "property": "point defect", "of": {"defect": "Se vacancy", "site": ["Se", "4a", 0, 0.2836, 0.0252]}, "method": {"name": "HSE06 supercell at one k-point, with the atoms held where r²SCAN+rVV10 left them after a search in PBEsol, and corrected for its size", "program": "VASP 6.6.1, with our DFT code for the band gap and the permittivities, and pydefect 0.10.1 for the correction", "known_error": "Seven anion vacancies' levels were 0.5 eV from measured ones on average."}, "notes": ["The remaining notes are on the crystal's structure and ground state.", "Without spin–orbit coupling, a narrow gap in r²SCAN+rVV10 of a compound of Sb, Te, Hg or Tl can be too wide as well as too narrow."], "caution": "Some of these results are doubtful; see the notes after them.", "structure": {"cell": {"a": 4.304, "b": 19.022, "c": 13.157}, "sites": [["Ba", "4a", 0, 0.1134, 0], ["Ba", "4a", 0, 0.1297, 0.3788], ["In", "4a", 0, 0.4393, 0.2418], ["Sb", "4a", 0, 0.218, 0.6658], ["Se", "4a", 0, 0.0439, 0.6306], ["Se", "4a", 0, 0.2836, 0.0252], ["Se", "4a", 0, 0.3104, 0.3213], ["Se", "4a", 0, 0.3545, 0.687], ["Se", "4a", 0, 0.4963, 0.9121]], "relaxed_in": "r²SCAN+rVV10", "starting_structure": "a measured one from the Crystallography Open Database"}, "values": {"host_band_gap_eV": 1.48, "stable_charges": null, "transition_levels": [{"charges": "+2/0", "above_valence_band_eV": null, "below_conduction_band_eV": null}]}, "ground_state": {"method": "r²SCAN+rVV10", "program": "our DFT code", "energy_above_hull_meV_per_atom": 0, "magnetic_order": "none"}, "notes_on_the_results": {"notes": ["By its imaginary polar vibration the perfect crystal would distort at 0 K, and these numbers are for the undistorted form.", "Charges from +2 to 0 were calculated, in a supercell of 54 atoms whose images lie 11.5 Å apart. There, at one mean-value k-point, away from Γ, VASP relaxed eight defect structures with PBEsol, and then, with r²SCAN+rVV10, the best at each charge that the defect held. A relaxation stops, often at its first step in the second functional, once it is predicted to gain under 4 meV more in the first or 8 meV in the second, and that gain is counted. One that runs out of steps may have up to 50 meV left. The size correction (after Kumagai and Oba) uses a static permittivity taken as 15 to over 200 by axis. In our DFT code's perturbation theory with r²SCAN a polar vibration is imaginary, at 38i cm⁻¹, so the crystal has no static permittivity of its own, and that vibration is taken as real and very soft. Of three sites it is on the one that is lowest at a charge of +2, by 0.50 and 1.11 eV in PBEsol. Its other charges were started only there, and on another site its levels may differ. Of the five sites that Se has, only three were calculated.", "VASP then ran HSE06 on four of the defect's structures and on the perfect cell, with the atoms held. Those are the states that were stable in r²SCAN or might become so, and the hybrid hasn't tested any other charge. The valence-band top is the perfect cell's highest level, moved by r²SCAN's step from its k-point to the true top, and the gap of 1.5 eV is HSE06's by our DFT code. These values leave out spin–orbit coupling, which narrows the ground state's gap by 0.03 eV.", "As the Fermi level rises through the gap, the defect's charge seems to go from +2 to 0. (+2/0) isn't settled: at a charge of +1, the study in r²SCAN, with self-interaction taken out, traps its electron, and the hybrid binds it less than that study does, and by under 0.6 eV if at all, on a structure from that study. Whatever that state's energy, the charges +2 and 0 cross 1.16 eV above the valence-band top and 0.32 eV below the conduction-band bottom. The charge of 0 may not be stable at all, since the state at a charge of +1 may lie lower. No negative state was found to be stable in the gap.", "Counting from the valence-band top, the study from r²SCAN+rVV10's energies, in the same gap, has (+2/0) at 0.95 eV.", "At a charge of +2, its 2 nearest Sb (at first 2.84 Å away) move by under 0.05 Å on average, and its 3 nearest Ba (at first 3.25 to 3.33 Å away) move about 0.05 Å outwards. At a charge of 0, its 2 nearest Sb (at first 2.84 Å away) move about 0.25 Å inwards, and its 3 nearest Ba (at first 3.25 to 3.33 Å away) move by under 0.05 Å on average.", "No run was made at a negative charge, since the search stops where PBEsol shows no level of the defect's own for more electrons, so such a state isn't ruled out.", "These further numbers aren't settled. A state at a charge of +1 isn't counted, since a carrier is bound less than in r²SCAN with its self-interaction taken out. If it is counted, then by HSE06's own states, at +2, +1 and 0, the metastable (+2/+1) lies 0.19 eV below the conduction-band bottom.", "The study in r²SCAN has these doubts, which the hybrid hasn't tested. A separate search, for the crystal's doping limits, found this defect lower, with a formation energy at the valence-band top of 4.09 eV at a charge of −2, though perhaps on another site. So a stable charge or a level may be missing or wrong here."]}, "run_times": {"this_property": ["Our DFT code, r²SCAN single point, 2 runs (18 atoms): 50 s (20 k-points) and 2.4 min (80 k-points) on 4 vCPUs (Intel Xeon).", "Our DFT code, r²SCAN single point with band energies, 2 runs (18 atoms, 20 k-points): 12 s (bands at 21 k-points) and 18 s (bands at 49 k-points) on 16 vCPUs (AMD EPYC).", "Our DFT code, r²SCAN single point with band energies (18 atoms, 20 k-points, bands at 17 k-points): 2.0 min on 4 vCPUs (Intel Xeon).", "Our DFT code, HSE06 single point with band energies (18 atoms, 40 k-points, bands at 2 k-points): 6.8 min on 32 vCPUs (AMD EPYC).", "Our DFT code, r²SCAN single point with band energies (18 atoms, 60 k-points, bands at 4 k-points): 43 s on 4 vCPUs (AMD EPYC).", "Our DFT code, r²SCAN DFPT Γ-point phonons, permittivity and Born charges with their ground state (18 atoms, 40 k-points, further k-points of its own for the field's response): 3.2 min on 16 vCPUs (AMD EPYC).", "Our DFT code, r²SCAN DFPT Γ-point phonons with their ground state (18 atoms, 120 k-points): 3.2 min on 16 vCPUs (AMD EPYC).", "pydefect, finite-size charge corrections, 16 runs: 3 to 6 s each on 4 vCPUs, summing to 63 s.", "Its runs, timed or not, include those on the perfect crystal, and the semilocal search for the defect's structures."]}}